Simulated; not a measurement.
{"fragment": "I", "formula": "I", "covered_by": "Ti*, 24 in the cell, or 17.6 a nm²", "face": "C54-TiSi₂(111)", "about": "Part of a network of reactions for the thermal atomic layer deposition of TiSi2 on itself. The slab was cut from the crystal at rev-vdW-DF2's lattice (a = 4.805, b = 8.267, c = 8.541 Å), and is 6.9 Å thick, with its lowest 42% of atoms held and Si outermost. In rev-vdW-DF2 it had the lowest surface energy of 26 endings of 9 low-index faces that aren't polar, each in its smallest cell, at chemical potentials midway between those of the film's equilibria with its two neighbouring solids. In rev-vdW-DF2's tests of this slab with Cl, CO and an adatom, a finer k-mesh than the energies' moved an energy of adsorption by up to 0.01 eV (1.1%), a wider cell (where the site was the same) by 0.006 eV (0.5%), and more held layers by 0.04 eV (3.5%), where the percentages are of those energies' mean size. The film is taken to be this form of the crystal, though it may grow in another, or be amorphous.", "method": "Plane-wave PAW DFT in our DFT code. rev-vdW-DF2 made the structures and vibrations, from starts that learned potentials proposed, and r²SCAN+rVV10, optB88-vdW and RPBE are single points on those structures. optB88-vdW is close kin to rev-vdW-DF2, so their agreement shows little. RPBE has no dispersion, so it binds large fragments too weakly, to the slab and to each other. A star marks what is adsorbed. Energies are electronic, with no zero-point energy unless they say so. PET-MAD ran with D3 dispersion. The slab is Ti24Si48, with its lowest 30 atoms held, in a cell of 1.36 nm² by 25 Å, with a dipole correction. Its k-mesh is 2×2 shifted for structures and 3×3 for energies, which are extrapolated from a Gaussian smearing of 0.2 eV. Each energy had a search for lower electronic states. rev-vdW-DF2's also tested for a magnet, and the other methods have spin only where it found one. In a bond or a structure the slab's atoms are marked (s) and the layer's (l), and z is from the slab's highest atom under the layer alone. Atoms count as bonded within 1.22 times the sum of their covalent radii plus 0.1 Å, and hollows of different stacking aren't told apart. Wavenumbers are with the slab held still, so by the reduced mass the stretch of a bond to one of its atoms is too low, by up to about half where that atom is much the lighter. The layer is held still too, so the stretch of a heavy atom's bond to one of its light atoms can be several times too low. The layer serves as the surface. Its atoms stay near their places in the lowest arrangement found in which all touch the slab, and none of the slab's moves by over about 1.8 Å. Each energy is taken against that layer alone. Whatever the equation names is added to the whole layer. Whether such a layer would form, or last at a process's temperature, isn't tested here.", "the_layer_alone_in_rev-vdW-DF2": {"copies_by_their_bonds": {"Ti to 2 Si": 6, "Ti to 1 Si": 6, "Ti to 4 Si and 2 Ti": 6, "Ti to 3 Si and 1 Ti": 6}, "contacts_of_bonding_length_between_copies": {"Ti–Ti": 78}, "it_rebuilds_the_face": "It moves atoms of the slab by up to about 0.9 Å."}, "known_errors": ["Against 9 binding energies of H, O and small molecules on Ru, Rh and Ir, derived from measurements, the mean absolute error was 0.33 eV (29% of the mean size) in rev-vdW-DF2, 0.49 (43%) in r²SCAN+rVV10, 0.33 (29%) in optB88-vdW and 0.29 (25%) in RPBE. In rev-vdW-DF2, all of them were too strong. RPBE's error is mostly that of NH₃ and two alkanes, which it binds too weakly or not at all. In rev-vdW-DF2, 7 differences between them of over 0.2 eV (0.61 on average) were 25% off, and 100% had the right sign. So rev-vdW-DF2 missed our pass mark (0.2 eV and 25%, with differences under 50% off and 85% right in sign). Trends between faces are barely tested. No measured case had a halogen, a precursor or a large ligand, or was on Mo or a compound.", "That check is of clean faces. Among spectators only two values were checked, water's binding among O on Ru and CO's barrier to burning among O on Rh (with 0.44 of a layer, against the measured 0.5), and the mean absolute error was 0.18 eV (20% of the mean size) in rev-vdW-DF2, 0.33 (37%) in r²SCAN+rVV10, 0.18 (21%) in optB88-vdW and 0.27 (30%) in RPBE. These are too few for a pass.", "A lower arrangement may exist. A fragment that is no step's reactant has seldom had such a start.", "Of 161 random states and tops on covered faces, a search twice as long from another seed found one lower by over 0.1 eV for 29 (18%), by 1.12 eV at most, and only a higher one for 25. It found one for 1 of the 2 that had none.", "In 14 random cases with no spin in the narrower cells, VASP's r²SCAN+rVV10 gave the saddles' heights over their two ends within 0.008 eV of this program's on average (1.0% of their mean size), and 0.04 eV at worst."], "search": "The learned potential PET-MAD relaxed 32 starts. Another learned potential relaxed the lowest again, with more starts. DFT relaxed 4 of the proposed structures.", "reaction": "I(g) → I*", "its_energy_eV": {"covered": {"rev-vdW-DF2": -4.1, "r²SCAN+rVV10": -4.18, "optB88-vdW": -4.12, "RPBE": -3.56, "range": "0.62 eV, 16% of their mean size (0.08 eV without RPBE)", "signs": "agree"}, "clean": {"rev-vdW-DF2": -2.46, "r²SCAN+rVV10": -2.45, "optB88-vdW": -2.44, "RPBE": -1.97}}, "rise_from_the_clean_face_eV": {"rev-vdW-DF2": -1.64, "r²SCAN+rVV10": -1.73, "optB88-vdW": -1.68, "RPBE": -1.59, "range": "0.14 eV, 8% of their mean size (0.09 eV without RPBE)", "signs": "agree"}, "in_rev-vdW-DF2": {"bonded": "I to 3 Ti", "bonded_on_the_clean_face": "I to 1 Si and 1 Ti", "bonds_to_the_slab_Å": {"I1–Ti(l)": [2.87, 2.97, 3.04]}, "bader_charge_e": -0.7, "work_function_eV": {"the_layer_alone": 3.52, "with_it": 3.65}, "moment_of_the_cell_μB": {"the_layer_alone": 4.54, "with_it": 0.61}, "wavenumbers_cm-1": "39 53 98", "sum_of_the_atoms_moments_without_their_signs_μB": {"about": "Some moments are opposed, so a change in the cell's moment may be one of their order.", "the_layer_alone": 5.0, "with_it": 4.4}, "structure_Å": "I1 0.00 0.00 4.30; Ti(l) -0.86 -0.69 1.65; Ti(l) 1.87 -1.39 2.47; Ti(l) -1.09 2.15 2.45"}, "doubts": ["Some of these results are doubtful; see the notes after them."], "notes_on_the_results": {"doubts": ["I* had the program's warning on its electronic state: changed order."]}, "run_times": ["a search for a fragment's layers with the learned potential PET-MAD (104 atoms): 3,936 s on 16 vCPUs (AMD EPYC).", "anneals by molecular dynamics, and relaxations with a learned potential, and not DFT (96 atoms): 111 s on one shared H100.", "relaxations with a learned potential, and not DFT, 2 runs (96 to 97 atoms): 1 to 5 s each on one shared H100.", "rev-vdW-DF2 relaxation of a slab in our DFT code, 8 runs (96 to 97 atoms): 227 to 412 s each on 16 vCPUs (AMD EPYC).", "rev-vdW-DF2 single point on a slab in our DFT code, with a search for lower electronic states, 4 runs (96 to 97 atoms): 204 to 1,617 s each on 16 vCPUs (AMD EPYC, Intel Xeon).", "a search for a fragment's poses with the learned potential PET-MAD (97 atoms): 77 s on 16 vCPUs (Intel Xeon).", "r²SCAN+rVV10 single point on a slab in our DFT code, with a search for lower electronic states, 2 runs (96 to 97 atoms): 667 to 794 s each on 16 vCPUs (AMD EPYC, Intel Xeon).", "optB88-vdW single point on a slab in our DFT code, with a search for lower electronic states, 2 runs (96 to 97 atoms): 272 to 489 s each on 16 vCPUs (AMD EPYC).", "RPBE single point on a slab in our DFT code, with a search for lower electronic states, 2 runs (96 to 97 atoms): 392 to 440 s each on 16 vCPUs (AMD EPYC, Intel Xeon).", "rev-vdW-DF2 force constants of an adsorbate by finite differences in our DFT code (97 atoms): 235 s on 16 vCPUs (Intel Xeon)."]}